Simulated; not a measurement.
{"formula": "CuAsSe", "space_group": "Pbcn", "property": "vacancy", "of": {"defect": "As vacancy", "site": ["As", "8d", 0.016, 0.3511, 0.8539], "ends_as": "Cu on As's site beside a vacancy of Cu", "charge": 0}, "method": {"name": "r²SCAN supercell, relaxed in a fixed cell", "program": "dft", "known_error": "In 25 pure metals the vacancy's energy was 0.3 eV from the measured one on average and up to 1.1 eV off, and five vacancies other than O's in compounds with a gap were 0.2 to 1.1 eV too low; no alloy or metallic compound was checked, and of magnetic compounds only two oxides, whose O vacancies were 0.3 and 0.9 eV too high."}, "notes": ["It is in a supercell of 144 atoms that repeats every 13.6 Å.", "In the compound the chemical potential of As is at most its element's, and wherever it is lower, the vacancy costs less by as much.", "This functional tends to spread holes that may really be localised, with a distortion and a deep level, and no starting structure was made to localise a single one.", "Only the neutral defect was calculated, though in a crystal with a gap a charged one may cost less.", "An element's sites are numbered in the order in which the structure lists them.", "The remaining notes are on the crystal's structure and ground state.", "r²SCAN puts Cu's and Ag's filled d levels too high, so such a compound's gap is typically 0.6 to 1.1 eV too narrow, and can close."], "values": {"formation_energy_with_its_atom_put_in_its_element_eV": 0.04, "the_same_with_no_atom_moved_eV": 1.46, "element_as": "black As (space group Cmce, not its usual form)", "change_of_net_moment_muB": null}, "structure": {"cell": {"a": 11.785, "b": 6.786, "c": 19.265}, "sites": [["Cu", "8d", 0.1674, 0.1843, 0.1396], ["Cu", "8d", 0.1684, 0.4759, 0.3056], ["Cu", "8d", 0.1699, 0.1426, 0.4714], ["As", "8d", 0.015, 0.0024, 0.684], ["As", "8d", 0.016, 0.3511, 0.8539], ["As", "8d", 0.0167, 0.3225, 0.5169], ["Se", "8d", 0.1656, 0.1434, 0.3471], ["Se", "8d", 0.1661, 0.4819, 0.6814], ["Se", "8d", 0.1665, 0.1874, 0.0152]], "relaxed_in": "r²SCAN", "starting_structure": "a measured one from the Crystallography Open Database"}, "ground_state": {"method": "r²SCAN", "program": "dft", "energy_above_hull_meV_per_atom": 0, "magnetic_order": "none"}, "notes_on_the_results": {"notes": ["Of the sites that DFT relaxed, the cheapest is As2.", "Relaxing moves the nearest atoms: 1 Cu by 1.85 Å inwards; 1 Se by 0.15 Å outwards; 2 As by 0.10 Å inwards. That counts only the distance from the site, and the whole move is up to 2.80 Å. One Cu atom moves into the empty site and leaves its own, so the defect is an antisite beside a vacancy of Cu. The distances that shorten by 0.4 Å or more, to under 3.6 Å, are 1 Cu–Se from 3.96 to 2.29 Å, 1 As–Cu from 4.28 to 2.30 Å, 1 As–Cu from 4.15 to 2.31 Å and 1 Cu–Cu from 6.16 to 3.59 Å.", "It has no moment in this cell, where both spins share an odd number of electrons equally, though a lone vacancy would have at least one unpaired. The crystal's gap in r²SCAN is 0.08 eV, and the vacancy leaves 3.0 holes in the valence band or near it. Its filled levels lie in the valence band or near it, so any electrons that it frees lie that low, which doesn't rule out a deep donor. Electrons or holes crowd the band of so small a cell, and an estimate of that, 0.44 eV, has been taken off the energy. Even so, the vacancy's energy can lie 0.5 eV from a lone one's.", "A learned potential (PET-OMat) gave DFT its first guesses. It also pushed the atoms around this vacancy to look for other minima, and the lowest that it reached in that way led DFT to the form that counts. Such a search can miss a still lower one. Also relaxed: As3 from a pushed guess, 0.05 eV higher (its largest move is Cu's 2.84 Å and its shortest new contact is Cu–Se at 2.29 Å); As1 from a pushed guess, 0.06 eV higher (its largest move is Cu's 2.96 Å and its shortest new contact is Cu–Se at 2.30 Å); As1 from another pushed guess, 0.53 eV higher (its largest move is Cu's 2.02 Å and its shortest new contact is Cu–Se at 2.37 Å); As1 from its first guess, 0.71 eV higher; As2 from its first guess, 0.72 eV higher; As3 from its first guess, 0.73 eV higher."]}, "run_times": {"this_property": ["Choice of a supercell: 1 s on 16 vCPUs (Intel Xeon).", "The learned potential PET-OMat, relaxations of a supercell with a vacancy (143 atoms, 3 defect positions): 2.9 min on 16 vCPUs (AMD EPYC).", "r²SCAN relaxation in a fixed cell, 11 runs (8 k-points): from 2.1 min (144 atoms, 5 steps) to 11 min (143 atoms, 7 steps) on 16 vCPUs, summing to 94 min.", "r²SCAN single point, 26 runs (143 atoms): from 90 s (8 k-points) to 25 min (48 k-points) on 16 vCPUs, summing to 3.9 h.", "r²SCAN single point (72 atoms, 96 k-points): 6 s on one H100 GPU.", "r²SCAN single point (72 atoms, 16 k-points): 2.2 min on 4 vCPUs (AMD EPYC 9R45).", "Together these used 88 vCPU-hours and 6 s of an H100.", "Its runs, timed or not, include those on the perfect crystal, but not any shared ones behind its element's energy."]}}